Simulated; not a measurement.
{"formula": "CsLa(SeO4)2", "space_group": "P-3", "property": "relaxed structure and formation energy", "method": {"name": "r²SCAN", "program": "dft", "known_error": "On oxides and halides in our tests, it missed measured formation enthalpies by 0.07 eV per atom and volumes by 1% on average. Its competing phases and elements may have used any of our builds. Put on one zero, their energies agreed within 0.13 meV per atom in nine of ten, but about one magnetic run in fifty ended in another state."}, "notes": ["A learned potential took the relaxation's first steps, and DFT finished it. No distortion of lower symmetry was looked for, except any that an order of spins or orbitals brings, so the crystal may be unstable against one.", "The hull is built from a list of measured and predicted phases of these elements, in the same method. Most of those were relaxed by a learned potential and then loosely by DFT, which in a few left the potential's cell as it was.", "A label such as O1 counts that element's sites, in the structure's order.", "The formation energy is relative to bcc Cs, double hcp La, trigonal Se and O₂ molecules.", "The gap in r²SCAN is typically 20 to 30% too narrow, by our tests."], "caution": "Some of these results are doubtful; see the notes after them.", "values": {"formation_energy_eV_per_atom": -1.685, "energy_above_hull_meV_per_atom": 45, "cohesive_energy_eV_per_atom": 4.38, "band_gap_eV": 4.99, "gap_is_direct": true, "least_direct_gap_eV": 4.99, "density_g_per_cm3": 3.75, "volume_Å3_per_atom": 20.59, "magnetic_order": "none", "dimensions_of_bonding": 3, "is_polar": false, "nearest_neighbours_Å": {"Se–O": 1.62, "La–O": 2.4, "Cs–O": 3.34}, "neighbours": {"Cs": "12 O (6 at 3.34 and 6 at 3.55 Å)", "La": "6 O at 2.40 Å [LaO₆ octahedron, angles 85 to 95°]", "Se": "4 O (1 at 1.62 and 3 at 1.65 Å) [SeO₄ tetrahedron]", "O1": "1 Se at 1.62 Å and 3 Cs at 3.34 Å", "O2": "1 Se at 1.65 Å, 1 La at 2.40 Å and 1 Cs at 3.55 Å"}, "lowest_mixture_of_other_formulas": [{"formula": "La2(SeO4)3", "space_group": "C2/c", "share_of_atoms": 0.708, "formation_energy_eV_per_atom": -1.741, "structure_is_by_analogy": true}, {"formula": "Cs2SeO4", "space_group": "Pnma", "share_of_atoms": 0.292, "formation_energy_eV_per_atom": -1.561, "structure_is_from": "the Materials Project"}], "energy_above_that_mixture_meV_per_atom": 4}, "structure": {"cell": {"a": 5.617, "c": 9.042}, "sites": [["Cs", "1a", 0, 0, 0], ["La", "1b", 0, 0, 0.5], ["Se", "2d", "1/3", "2/3", 0.2676], ["O", "2d", "1/3", "2/3", 0.089], ["O", "6g", 0.0908, 0.3682, 0.3333]], "relaxed_in": "r²SCAN", "before_relaxation": {"source": "a calculated one from the Alexandria database", "space_group": "P-3", "cell": {"a": 5.737, "c": 9.226}, "sites": [["Cs", "1a", 0, 0, 0], ["La", "1b", 0, 0, 0.5], ["Se", "2d", "1/3", "2/3", 0.2726], ["O", "2d", "1/3", "2/3", 0.0943], ["O", "6g", 0.1015, 0.3642, 0.3373]]}}, "notes_on_the_results": {"notes": ["Through its 6 O, La shares corners with 6 Se. Through its 4 O, Se shares corners with 3 La. That count leaves out Cs.", "The crystal lies 45 meV per atom above another structure of this formula, one built by analogy with a form of RbLaSe₂O₈, in space group P2_1/c. That structure has a formation energy of −1.730 eV per atom and 17.1 Å³ per atom, and is listed with 48 atoms in its primitive cell. On its own mesh of k-points, that structure's gap is 4.7 eV in r²SCAN.", "The relaxed crystal is itself among the listed phases, one from Alexandria.", "No moments survive from a start with parallel spins.", "The band gap is direct, at Γ."]}, "run_times": {"relaxation_and_ground_state": ["The learned potential PET-MAD, first guess at the structure, which DFT may not use (12 atoms): 11 s on 4 vCPUs (Intel Xeon).", "r²SCAN single point, 2 runs (12 atoms): 11 s (196 k-points) and 12 s (48 k-points, spin-polarised) on 4 vCPUs (AMD EPYC).", "r²SCAN relaxation (12 atoms, 48 k-points, 8 steps): 10 s on 4 vCPUs (AMD EPYC).", "r²SCAN single point with band energies, 2 runs (12 atoms, 48 k-points): 5 s (bands at 3 k-points) and 11 s (bands at 52 k-points) on 4 vCPUs (AMD EPYC).", "Together these used 4.0 vCPU-minutes."]}}